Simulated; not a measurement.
{"material": "amorphous SiO₂/largely crystalline HfO₂ with an oxide layer of 75% Li and 25% Na", "family": "dipole layers between amorphous silica and largely crystalline hafnia", "design": {"dopant": "Li", "codopant": "Na", "share": 25}, "added_cations_1e14_per_cm2": {"Li": 5.44, "Na": 1.81}, "method": "Learned potentials made this structure. NEP89 quenched the two films, and PET-MAD relaxed them, and then, with every mass set to 25 u, melted the middle of the stack at 5000 K, held it at 3200 K for 4.5 ps, cooled it to 1400 K in 9 ps and then to 100 K, and relaxed it. r²SCAN at 500 eV (PAW, Γ point, dipole correction) then relaxed it for up to 12 steps, towards 0.12 eV/Å. Atoms tagged 0 stayed where the potentials put them, and those tagged 2 moved as one body. The undoped stacks' and crystalline oxides' values were calculated beforehand in the DFT code, with the same PAW files. A threshold shift is the vacuum step of a blank, which is the same stack with a layer of HfO₂, less this stack's.", "check_against_measurements": "This method missed its check: for six elements, differences between mean shifts were 0.32 V off, where 0.25 was allowed and predicting no change gives 0.44. That supports a large change's direction, and not its size. The other quantities are unchecked. No measured shift was compared for Li. No measured shift was compared for Na.", "limits": "There is no silicon channel, gate metal or fixed charge, and the layer was put at the interface by hand. The potentials have no explicit long-range electrostatics. PET-MAD's energies favour large dipoles more than r²SCAN's do, so it probably exaggerates differences between layers. The slab's free faces can set its gap. The melt's height is fixed by an assumed volume for each oxide, which the added thickness mostly repeats.", "note": "This is one small glass. Its step scatters from glass to glass by 0.6 to 1.2 V, depending on the layer, so only the mean of many is a prediction. A state's shares are as the DFT code divides it among the atoms, and another division would give other shares.", "zero_of_the_shifts": "The blank only adds HfO₂ to HfO₂, which should shift nothing, yet its vacuum step lies 0.26 ± 0.05 V from that of the stack with no layer, for an unknown cause. So the zero of these shifts is unsure by about that much, and those from the blank were mostly more negative than the measured ones.", "threshold_shift_of_all_cells_V": {"mean": -1.028, "standard_error": 0.078, "cells": 127, "mean_from_the_stack_with_no_layer": -0.762}, "r2SCAN": {"vacuum_step_hafnia_less_silica_eV": -1.236, "slab_gap_eV": 3.614, "highest_filled_state_shares": {"O": 0.92, "Si": 0.03, "Hf": 0.0, "Na": 0.01, "Li": 0.04}, "lowest_empty_state_shares": {"O": 0.4, "Si": 0.0, "Hf": 0.6, "Na": 0.0, "Li": 0.0}, "threshold_shift_V": -0.593, "largest_force_left_eV_per_angstrom": 0.041, "dopants": {"Li": {"effective_coordination_number": 2.94, "oxygen_bond_angstrom": 1.889, "share_of_its_oxygens_on_Si": 0.88, "share_of_its_oxygens_on_Hf": 0.5}, "Na": {"effective_coordination_number": 3.9, "oxygen_bond_angstrom": 2.354, "share_of_its_oxygens_on_Si": 0.62, "share_of_its_oxygens_on_Hf": 0.5}}, "Si_O_Si_bridges": 42, "oxygens_on_one_Si": 12, "O_O_bonds": 0}, "structure_from_the_learned_potentials": {"cell_angstrom": [10.5, 10.5, 27.0], "elements": "O O Si O O Si O O O O Si Si O Si O O Si Si Si O Si O O O Si Si O O O O Si Si O O O O Si O O O O O Si O Si Si O Si O O O O Si O O O O O O O O Si O Si Si Si O O Si O O O O O Hf O O O O O O Hf Hf Hf Hf O Hf Hf O O O O O O O Hf O Hf O O O O O O Hf O Hf Hf O O Hf O Hf O O O O O Hf Hf Hf O O Hf O O O Hf O O O Hf Hf O O Hf O O O O Hf Hf O O Na O Li Li Li Li O O Li O Na Li", "tags": "100111001101111001110010100101000110100000010100001100010110011111110101211221212111122111112222212112211222112221221111111122221112212212112222111111111111", "positions_angstrom": [[9.641, 5.287, 12.167], [4.109, 6.675, 7.182], [1.584, 4.051, 7.706], [0.08, 9.038, 9.845], [6.931, 5.094, 11.051], [0.483, 5.288, 13.167], [2.352, 7.379, 5.429], [8.678, 5.124, 7.323], [3.174, 1.959, 9.619], [8.629, 3.359, 9.353], [1.629, 8.667, 6.15], [8.134, 4.561, 12.179], [4.041, 9.488, 18.146], [1.603, 8.739, 9.397], [5.002, 1.251, 12.234], [1.655, 8.47, 7.776], [7.398, 9.168, 8.239], [4.303, 7.684, 14.475], [9.394, 9.953, 10.456], [0.712, 3.859, 13.961], [3.836, 0.393, 6.008], [2.869, 3.189, 7.238], [3.469, 7.664, 13.034], [0.127, 3.354, 7.542], [2.971, 6.831, 11.69], [7.943, 5.652, 5.959], [7.91, 9.407, 5.139], [9.565, 1.058, 10.155], [6.96, 10.434, 7.319], [2.278, 7.663, 10.45], [5.672, 6.67, 7.602], [6.789, 10.482, 5.698], [5.194, 10.15, 5.457], [2.448, 10.074, 9.58], [10.143, 9.456, 14.479], [5.534, 3.272, 6.364], [9.327, 0.045, 13.577], [0.074, 8.82, 5.662], [6.182, 8.06, 8.298], [6.534, 6.389, 6.271], [7.602, 4.289, 5.086], [2.514, 9.981, 5.756], [3.943, 3.288, 6.008], [4.982, 10.422, 9.839], [9.007, 8.393, 5.864], [5.834, 0.399, 11.192], [3.984, 0.674, 7.613], [2.973, 6.073, 6.176], [8.116, 2.613, 6.989], [3.692, 1.853, 5.254], [8.54, 2.991, 11.808], [1.943, 4.239, 9.315], [9.042, 3.619, 7.837], [3.614, 4.779, 5.354], [7.008, 1.477, 5.053], [4.48, 6.411, 10.934], [8.846, 6.849, 5.312], [1.815, 5.826, 12.284], [6.988, 1.4, 10.505], [8.65, 8.45, 7.463], [5.913, 5.393, 8.57], [3.656, 0.54, 9.167], [6.265, 9.464, 11.74], [8.391, 2.165, 10.425], [2.938, 3.372, 10.318], [5.504, 5.21, 10.236], [9.361, 1.064, 16.32], [4.514, 3.95, 10.379], [7.038, 2.917, 5.823], [8.021, 9.475, 9.687], [1.665, 5.462, 6.928], [2.416, 3.134, 11.787], [0.438, 6.11, 21.94], [5.236, 6.362, 14.59], [2.651, 4.338, 17.867], [8.078, 7.851, 19.931], [5.358, 0.856, 20.127], [1.481, 5.944, 17.679], [8.122, 2.6, 21.886], [1.462, 2.834, 17.24], [0.432, 2.61, 21.945], [5.371, 9.806, 16.659], [2.552, 7.882, 17.739], [10.4, 6.262, 16.378], [5.305, 6.012, 16.69], [0.431, 9.613, 21.947], [6.83, 4.351, 21.513], [7.78, 7.85, 17.827], [9.313, 9.604, 18.167], [3.93, 2.588, 18.25], [9.311, 6.122, 18.248], [6.818, 6.054, 18.088], [8.078, 4.349, 19.928], [8.122, 9.596, 21.892], [5.357, 4.356, 20.123], [1.58, 7.861, 21.518], [0.108, 0.858, 20.129], [2.536, 0.985, 17.633], [2.828, 7.867, 19.931], [10.175, 1.465, 13.717], [7.812, 0.165, 14.015], [8.078, 0.848, 19.933], [5.357, 7.859, 20.125], [8.81, 2.626, 18.369], [5.041, 2.693, 16.225], [0.105, 7.861, 20.131], [4.242, 2.607, 20.412], [6.828, 7.852, 21.516], [6.152, 7.894, 16.585], [4.962, 9.182, 14.619], [1.578, 0.861, 21.521], [8.127, 6.095, 21.886], [9.493, 2.605, 20.415], [6.485, 4.122, 16.608], [5.681, 2.604, 21.94], [2.874, 9.612, 21.891], [3.878, 4.464, 16.343], [4.946, 2.922, 14.362], [8.142, 4.439, 17.772], [0.058, 9.733, 16.442], [0.126, 2.478, 15.481], [1.548, 9.752, 17.978], [3.947, 0.848, 16.22], [8.061, 0.806, 17.818], [2.829, 4.359, 19.927], [2.879, 6.111, 21.881], [2.876, 2.614, 21.889], [9.495, 6.105, 20.414], [0.139, 6.342, 14.356], [3.989, 6.203, 18.284], [8.958, 7.684, 16.195], [9.491, 9.608, 20.418], [6.827, 0.851, 21.518], [6.822, 9.672, 18.098], [5.685, 6.105, 21.937], [4.246, 6.108, 20.409], [9.62, 4.27, 16.307], [0.107, 4.356, 20.129], [1.334, 0.775, 15.902], [3.593, 7.556, 15.996], [1.583, 4.358, 21.516], [4.241, 9.608, 20.416], [5.68, 9.604, 21.944], [2.828, 0.865, 19.934], [3.692, 0.473, 13.89], [9.408, 9.843, 12.059], [9.404, 7.781, 14.2], [0.786, 2.554, 12.492], [5.76, 4.68, 14.011], [4.12, 2.802, 12.632], [7.471, 4.528, 13.593], [6.435, 1.185, 16.663], [5.426, 8.429, 10.516], [1.044, 7.969, 16.382], [6.96, 2.159, 13.504], [6.482, 9.571, 13.496]]}, "structure_after_r2SCAN": {"cell_angstrom": [10.5, 10.5, 27.0], "elements": "O O Si O O Si O O O O Si Si O Si O O Si Si Si O Si O O O Si Si O O O O Si Si O O O O Si O O O O O Si O Si Si O Si O O O O Si O O O O O O O O Si O Si Si Si O O Si O O O O O Hf O O O O O O Hf Hf Hf Hf O Hf Hf O O O O O O O Hf O Hf O O O O O O Hf O Hf Hf O O Hf O Hf O O O O O Hf Hf Hf O O Hf O O O Hf O O O Hf Hf O O Hf O O O O Hf Hf O O Na O Li Li Li Li O O Li O Na Li", "tags": "100111001101111001110010100101000110100000010100001100010110011111110101211221212111122111112222212112211222112221221111111122221112212212112222111111111111", "positions_angstrom": [[9.725, 5.383, 11.816], [4.109, 6.675, 7.182], [1.584, 4.051, 7.706], [0.012, 9.182, 9.794], [6.909, 5.318, 11.041], [0.502, 5.596, 12.872], [2.352, 7.379, 5.429], [8.678, 5.124, 7.323], [3.506, 2.15, 9.568], [8.554, 3.475, 9.338], [1.629, 8.667, 6.15], [8.186, 4.765, 12.054], [3.981, 10.074, 17.749], [1.536, 8.968, 9.317], [5.017, 1.386, 12.227], [1.655, 8.47, 7.776], [7.398, 9.168, 8.239], [4.264, 8.123, 14.193], [9.322, 10.091, 10.397], [0.748, 4.225, 13.726], [3.836, 0.393, 6.008], [2.869, 3.189, 7.238], [3.405, 8.016, 12.79], [0.127, 3.354, 7.542], [3.002, 7.092, 11.499], [7.943, 5.652, 5.959], [7.91, 9.407, 5.139], [9.439, 1.194, 10.085], [6.96, 10.434, 7.319], [2.32, 7.957, 10.312], [5.672, 6.67, 7.602], [6.789, 10.482, 5.698], [5.194, 10.15, 5.457], [2.207, 10.422, 9.43], [10.262, 9.89, 14.254], [5.534, 3.272, 6.364], [9.305, 0.406, 13.43], [0.074, 8.82, 5.662], [6.182, 8.06, 8.298], [6.534, 6.389, 6.271], [7.602, 4.289, 5.086], [2.514, 9.981, 5.756], [3.943, 3.288, 6.008], [4.793, 10.374, 9.94], [9.007, 8.393, 5.864], [5.769, 0.483, 11.173], [3.984, 0.674, 7.613], [2.973, 6.073, 6.176], [8.116, 2.613, 6.989], [3.692, 1.853, 5.254], [8.312, 3.134, 11.739], [1.938, 4.247, 9.31], [9.042, 3.619, 7.837], [3.614, 4.779, 5.354], [7.008, 1.477, 5.053], [4.509, 6.668, 10.781], [8.846, 6.849, 5.312], [1.883, 6.021, 12.019], [6.853, 1.472, 10.35], [8.65, 8.45, 7.463], [5.913, 5.393, 8.57], [3.617, 0.645, 9.154], [6.309, 9.583, 11.706], [8.238, 2.273, 10.37], [2.966, 3.446, 10.322], [5.494, 5.374, 10.226], [9.35, 1.548, 16.029], [4.456, 4.189, 10.561], [7.038, 2.917, 5.823], [7.971, 9.52, 9.678], [1.665, 5.462, 6.928], [2.408, 3.068, 11.744], [0.362, 6.656, 21.574], [5.298, 6.876, 14.273], [2.594, 4.852, 17.507], [8.003, 8.397, 19.566], [5.282, 1.401, 19.761], [1.417, 6.435, 17.314], [8.047, 3.145, 21.52], [1.413, 3.332, 16.936], [0.357, 3.156, 21.58], [5.332, 10.385, 16.289], [2.489, 8.354, 17.389], [10.33, 6.763, 16.001], [5.266, 6.525, 16.369], [0.355, 10.158, 21.581], [6.755, 4.896, 21.147], [7.724, 8.383, 17.444], [9.239, 10.108, 17.827], [3.884, 3.118, 17.904], [9.26, 6.667, 17.888], [6.768, 6.601, 17.757], [8.003, 4.894, 19.562], [8.047, 10.142, 21.526], [5.282, 4.901, 19.757], [1.505, 8.407, 21.152], [0.032, 1.404, 19.764], [2.55, 1.488, 17.291], [2.752, 8.412, 19.565], [10.062, 1.865, 13.464], [7.806, 0.424, 13.952], [8.002, 1.393, 19.568], [5.282, 8.404, 19.759], [8.742, 3.162, 18.009], [4.995, 3.26, 15.832], [0.03, 8.406, 19.765], [4.167, 3.152, 20.047], [6.753, 8.397, 21.15], [6.054, 8.439, 16.273], [4.808, 9.655, 14.345], [1.503, 1.406, 21.155], [8.052, 6.641, 21.521], [9.418, 3.151, 20.049], [6.428, 4.659, 16.304], [5.606, 3.15, 21.574], [2.798, 10.158, 21.525], [3.821, 4.988, 15.981], [5.084, 3.555, 13.991], [8.097, 4.978, 17.42], [0.064, 10.27, 16.195], [0.094, 2.968, 15.228], [1.52, 10.263, 17.67], [3.919, 1.424, 15.82], [7.991, 1.343, 17.461], [2.753, 4.904, 19.561], [2.803, 6.656, 21.516], [2.8, 3.159, 21.523], [9.42, 6.65, 20.048], [0.12, 6.746, 13.953], [3.923, 6.72, 17.943], [8.848, 8.106, 15.784], [9.416, 10.153, 20.052], [6.752, 1.396, 21.152], [6.765, 10.223, 17.726], [5.609, 6.65, 21.571], [4.17, 6.653, 20.043], [9.614, 4.767, 16.003], [0.032, 4.901, 19.763], [1.334, 1.286, 15.586], [3.505, 7.919, 15.657], [1.508, 4.904, 21.15], [4.166, 10.154, 20.05], [5.605, 10.149, 21.578], [2.753, 1.41, 19.568], [3.282, 0.812, 13.559], [9.319, 10.025, 11.996], [9.468, 8.273, 13.758], [0.691, 2.843, 12.302], [5.966, 5.226, 13.689], [4.292, 3.06, 12.419], [7.73, 4.911, 13.538], [6.408, 1.764, 16.283], [5.435, 8.527, 10.51], [0.968, 8.464, 16.084], [6.967, 2.427, 13.494], [6.498, 9.807, 13.434]]}, "run_times": ["melt and quench of 2 cells with the learned potential PET-MAD, 64 runs (156 atoms): 2,222 to 4,991 s each on 4 vCPUs (AMD EPYC, Intel Xeon).", "r²SCAN relaxation, 127 runs (156 atoms): 95 to 758 s each on 16 vCPUs (AMD EPYC, Intel Xeon).", "HSE06 single point, 4 runs (156 atoms): 324 to 595 s each on 16 vCPUs (AMD EPYC, Intel Xeon)."]}